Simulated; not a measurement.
{"formula": "Li3HF2", "space_group": "P3m1", "property": "refractive index and optical absorption", "method": {"name": "r²SCAN by independent particles, moved to HSE06's gap, without excitons, local fields, phonons or spin–orbit coupling", "program": "dft", "known_error": "In our tests on 54 crystals with direct gaps over 1.2 eV, it missed the refractive index measured below the gap by 3% on average, while Abbe numbers were about a quarter too high, and absorption near the edge was often only half the measured."}, "notes": ["The onsets rest on HSE06's gap, which is too narrow in such halides, and leave out excitons, which lower a real edge and so take back part of that error. In our tests on five, that gap lay from 1.5 eV under the measured edge of absorption to 0.3 above it.", "The remaining notes are on the crystal's structure and ground state.", "The gap in r²SCAN is typically 20 to 30% too narrow, by our tests."], "structure": {"cell": {"a": 3.036, "c": 7.477}, "sites": [["Li", "1a", 0, 0, 0], ["Li", "1b", "1/3", "2/3", 0.3372], ["Li", "1c", "2/3", "1/3", 0.6674], ["H", "1a", 0, 0, 0.2524], ["F", "1b", "1/3", "2/3", 0.5849], ["F", "1c", "2/3", "1/3", 0.9156]], "relaxed_in": "r²SCAN", "starting_structure": "a calculated one from the Alexandria database"}, "values": {"refractive_index_at_long_wavelengths": 1.44, "electronic_permittivity": 2.08, "refractive_index_at_589_nm": 1.46, "refractive_index_at_589_nm_by_polarisation": {"across c": 1.47, "along c": 1.44}, "birefringence_at_long_wavelengths": 0.026, "birefringence_at_589_nm": 0.031, "abbe_number": 42, "onset_of_direct_absorption_at_1_per_μm_eV": 7.0, "onset_above_band_gap_eV": 0.94, "onset_of_direct_absorption_at_10_per_μm_eV": 7.01, "direct_absorption_at_589_nm_per_μm": 0, "efficiency_of_an_ideal_solar_cell_0.5_μm_thick_by_direct_absorption_percent": 0.0}, "ground_state": {"method": "r²SCAN", "program": "dft", "energy_above_hull_meV_per_atom": 53, "magnetic_order": "none"}, "notes_on_the_results": {"notes": ["Every transition is moved up by 0.70 eV, which makes the least direct gap 7.00 eV, as in HSE06. The band gap in HSE06 is 6.06 eV, and without phonons nothing is absorbed between the two.", "The transition across r²SCAN's least direct gap, at L, is allowed: its Kane energy 2|p|²/m is 4.25 eV, as a mean over polarisations (6.2 across c and 0.40 along c).", "Up to 14 eV, the mean ε₂, smoothed by 0.1 eV, has 5 peaks, of which the lowest in energy and the most prominent are 4.9 at 7.2 eV, 2.6 at 8.8 eV, 1.3 at 9.7 eV and 1.7 at 11.6 eV."]}, "run_times": {"this_property": ["HSE06 single point with band energies (6 atoms, 72 k-points, bands at 1 k-point): 7 s on 16 vCPUs (Intel Xeon).", "r²SCAN single point with independent-particle optics (6 atoms, 243 k-points, 29 bands, k·p interpolation between the k-points): 15 s on 4 vCPUs (Intel Xeon).", "r²SCAN single point with independent-particle optics (6 atoms, 243 k-points, 1 k-point for the optics, 12 empty bands): 6 s on 4 vCPUs (Intel Xeon).", "Together these used 3.3 vCPU-minutes."]}}